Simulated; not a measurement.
{"formula": "BaTb2S4", "space_group": "Pnma", "property": "lattice thermal conductivity", "of": {"temperature_K": 300}, "method": {"name": "the phonons' Boltzmann equation with three-phonon, four-phonon and isotope scattering, and wave-like tunnelling between branches, on forces from r²SCAN+rVV10", "program": "Our DFT code, phono3py 4.13 and FourPhonon 1.3, with our own scripts for the force constants", "known_error": "In our test of r²SCAN near 300 K on 44 crystals that are bonded in three dimensions, it lay typically 13% above single crystals' measured values and 50% above polycrystals', and one in ten was off by a factor of 2."}, "notes": ["The crystal is taken as perfectly ordered, and any mixing of its elements on one kind of site, as in a solid solution, would usually lower the conductivity, and greatly if their masses differ widely.", "The conductivity is a mean over directions, for the perfect lattice as it is at 0 K, whether or not that survives to this temperature.", "The force constants were fitted to the forces in 50 randomly displaced supercells, with Born charges found by perturbation theory in our DFT code with r²SCAN.", "The strongest bonds set the cubic forces' share, which says little of a loosely held atom.", "The carriers' medians are weighted by the heat that each mode carries, and that of the free path needn't be the product of the other two. These medians follow whichever modes still carry the heat, so more scattering can raise them.", "The carriers' speed along a direction is only its part that way, and the figures that name no direction are of the mean.", "Branches are counted from the lowest at each wavevector.", "The phonons' mesh has 195 wavevectors, and a listed mode's share of the heat is that of all its equivalent wavevectors together. The modes nearest Γ also stand for the longer waves that the mesh misses, so their shares, and those of the lowest frequencies, depend on the mesh.", "Tunnelling between branches is in the conductivity, and is left out of the shares of the heat and of the medians.", "The 4f levels of Tb, which scatter phonons and hold heat in a real crystal, are left out.", "An element's sites are numbered in the order in which the structure lists them.", "Wavevectors q are in the reciprocal axes of the conventional cell.", "Our tests of these vibrations against measurement had no crystal with a partly filled 4f shell in the core.", "The remaining notes are on the crystal's structure and ground state.", "Tb is calculated as trivalent, with its 4f electrons held in the core, so their moment and levels are left out. Its PAW file is pslibrary's, regenerated with an added f projector that was set by agreement with VASP.", "The gap in r²SCAN+rVV10 is usually too narrow, but the 4f levels that are left out, above all Pr's and Tb's, can really lie inside a wide gap, and make the real one narrower still."], "structure": {"cell": {"a": 12.22, "b": 4.044, "c": 14.525}, "sites": [["Ba", "4c", 0.2432, 0.25, 0.1614], ["Tb", "4c", 0.0697, 0.25, 0.392], ["Tb", "4c", 0.0781, 0.25, 0.8979], ["S", "4c", 0.0808, 0.25, 0.5781], ["S", "4c", 0.2916, 0.25, 0.8345], ["S", "4c", 0.3737, 0.25, 0.5229], ["S", "4c", 0.4791, 0.25, 0.2827]], "relaxed_in": "r²SCAN+rVV10", "starting_structure": "a calculated one from the Materials Project"}, "values": {"conductivity_W_per_m_K": 3.5, "conductivity_by_axis_W_per_m_K": {"a": 2.4, "b": 5.3, "c": 2.7}, "isotopically_pure_conductivity_W_per_m_K": 3.5, "conductivity_in_100_nm_grains_W_per_m_K": 2.2, "conductivity_by_axis_within_one_100_nm_grain_W_per_m_K": {"a": 1.5, "b": 3.6, "c": 1.7}, "frequency_below_which_heat_is_carried_in_100_nm_grains_cm-1": {"50%": 58, "90%": 111}, "percent_of_heat_by_the_lowest_three_branches_in_100_nm_grains": 36, "lattice_thermal_diffusivity_mm2_per_s": 2.3, "isochoric_heat_capacity_MJ_per_m3_K": 1.51, "heat_carriers": {"median_free_path_nm": 44, "median_speed_km_per_s": 2.3, "median_lifetime_ps": 17, "percent_of_heat_capacity_that_carries_half_the_heat": 0.89}, "heat_carriers_along_the_best_direction": {"median_speed_km_per_s": 1.8, "median_lifetime_ps": 12, "percent_of_heat_capacity_that_carries_half_the_heat": 0.92}, "heat_carriers_along_the_worst_direction": {"median_speed_km_per_s": 1.6, "median_lifetime_ps": 25, "percent_of_heat_capacity_that_carries_half_the_heat": 0.35}, "frequency_below_which_heat_is_carried_cm-1": {"50%": 43, "90%": 103}, "percent_of_heat_by_frequency_cm-1": {"0 to 20": 7, "20 to 40": 38, "40 to 60": 22, "60 to 80": 11, "80 to 100": 10, "100 to 120": 7, "over 120": 5}, "percent_of_heat_by_branch": {"1": 17, "2": 19, "3": 14, "4": 5, "5": 8, "6": 3, "7 to 84": 34}, "modes_that_carry_the_most_heat": [{"branch": 3, "at": "q = (0, 1/13, 0)", "equivalent_wavevectors": 2, "frequency_cm-1": 31, "speed_km_per_s": 4.7, "lifetime_ps": 86, "percent_of_heat": 6.1}, {"branch": 2, "at": "q = (1/5, 1/13, 1/3)", "equivalent_wavevectors": 8, "frequency_cm-1": 28, "speed_km_per_s": 2.4, "lifetime_ps": 52, "percent_of_heat": 3.0}, {"branch": 3, "at": "q = (1/5, 1/13, 0)", "equivalent_wavevectors": 4, "frequency_cm-1": 38, "speed_km_per_s": 4.4, "lifetime_ps": 30, "percent_of_heat": 3.0}, {"branch": 5, "at": "q = (0, 1/13, 1/3)", "equivalent_wavevectors": 4, "frequency_cm-1": 47, "speed_km_per_s": 4.4, "lifetime_ps": 23, "percent_of_heat": 2.7}, {"branch": 2, "at": "q = (0, 1/13, 1/3)", "equivalent_wavevectors": 4, "frequency_cm-1": 25, "speed_km_per_s": 2.3, "lifetime_ps": 80, "percent_of_heat": 2.7}, {"branch": 5, "at": "q = (1/5, 0, 1/3)", "equivalent_wavevectors": 4, "frequency_cm-1": 42, "speed_km_per_s": 3.5, "lifetime_ps": 28, "percent_of_heat": 2.2}, {"branch": 1, "at": "q = (1/5, 0, 0)", "equivalent_wavevectors": 2, "frequency_cm-1": 13, "speed_km_per_s": 2.3, "lifetime_ps": 140, "percent_of_heat": 1.8}, {"branch": 1, "at": "q = (1/5, 1/13, 0)", "equivalent_wavevectors": 4, "frequency_cm-1": 21, "speed_km_per_s": 2.4, "lifetime_ps": 58, "percent_of_heat": 1.8}], "heat_capacity_weighted_anharmonic_linewidth_percent_of_frequency": 1.7, "cubic_forces_at_classical_thermal_displacements_percent_of_harmonic": 18, "four_phonon_percent_of_heat_carrying_phonons_scattering": 4, "tunnelling_percent_of_conductivity": 5}, "ground_state": {"method": "r²SCAN+rVV10", "program": "our DFT code", "energy_above_hull_meV_per_atom": 0, "magnetic_order_without_4f_moments": "none"}, "notes_on_the_results": {"notes": ["The conductivity would be 4% higher without four-phonon scattering, and 1% lower in the relaxation-time approximation.", "Our own correction for the longest sound waves, which phono3py's mesh samples poorly, gives 15% of the conductivity.", "The grains' walls are taken to scatter every phonon. The conductivity in grains includes 0.18 W/(m K) of tunnelling, which was calculated again with the walls' scattering added to the modes' widths. The values by axis within one grain include tunnelling.", "Tunnelling isn't calculated again for the mean values without four-phonon scattering and with one isotope of each element, but is held at 0.17 W/(m K).", "By the fitted force constants, the lowest optical mode at Γ is 42 cm⁻¹, moving the atoms mostly along a, with 62% of its kinetic energy on Tb (41% on Tb1 and 22% on Tb2), 20% on Ba and 17% on S; and the lowest mode of the waves that double the cell, at q = (0, 0, 1/2), is 25 cm⁻¹, moving the atoms mostly along a, with 56% of its kinetic energy on Tb (31% on Tb1 and 25% on Tb2), 24% on Ba and 21% on S. Under 40 cm⁻¹ the fit can be off by tens of cm⁻¹, and can hide a weak instability. A mode can be low because its atoms are heavy, so these shares needn't show which atom is held most loosely.", "A separate calculation of its harmonic spectrum, by frozen waves, found no imaginary mode at its own wavevectors."]}, "run_times": {"this_property": ["Drawing of randomly displaced supercells: 2 s on 4 vCPUs (AMD EPYC).", "Our DFT code, r²SCAN+rVV10 single point, 54 runs: from 17 s (84 atoms, 4 k-points) to 86 s (140 atoms, 2×2×2 k-mesh) on 16 vCPUs (AMD EPYC), summing to 31 min.", "Our DFT code, r²SCAN DFPT permittivity and Born charges with their ground state (28 atoms, 24 k-points, 160-point k-mesh for the field's response in a reduced basis): 13 min on 16 vCPUs (AMD EPYC).", "phono3py and FourPhonon, phonon Boltzmann transport with three-phonon scattering and randomly sampled four-phonon processes, after a fit of force constants to given forces (28 atoms, 195 three-phonon q-points): 6.3 min on 16 vCPUs (AMD EPYC).", "Together these used 13 vCPU-hours."]}}